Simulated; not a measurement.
{"formula": "SrV2F12", "space_group": "P-4m2", "property": "Pockels effect", "method": {"name": "r²SCAN perturbation theory for χ⁽²⁾, the Raman tensors and the Born charges, and r²SCAN+rVV10 finite displacements for the vibrations at Γ, in a clamped cell at 0 K and at low optical frequency", "program": "The DFT code, with our own scripts for combining those by Veithen, Gonze and Ghosez's formula", "known_error": "In our tests of χ⁽²⁾, from which the electrons' part follows, on 17 crystals with gaps over 1.5 eV in r²SCAN, a main entry was typically 15% from the one measured with infrared light and at worst 3 times it, in NaNO₂, and small entries were far rougher."}, "notes": ["The electrons' response keeps r²SCAN's own gap, which is about 3.3 eV on its k-mesh, though a mesh can miss the band edges. The electrons' part of r doesn't rest on the vibrations, and is given for its own best directions.", "The remaining notes are on the crystal's structure and ground state.", "The gap of a halide in r²SCAN+rVV10 is typically 25 to 35% too narrow, by our tests."], "caution": "The crystal's structure or ground state is in some doubt; see the notes after the results.", "structure": {"cell": {"a": 5.224, "c": 8.033}, "sites": [["Sr", "1a", 0, 0, 0], ["V", "2g", 0, 0.5, 0.2717], ["F", "2g", 0, 0.5, 0.033], ["F", "2g", 0, 0.5, 0.4843], ["F", "8l", 0.2343, 0.2582, 0.2469]], "relaxed_in": "r²SCAN+rVV10", "starting_structure": "a calculated one, made by putting other elements into a structure from the Materials Project or the Crystallography Open Database and relaxing it with the learned potential PET-OMat"}, "values": {"largest_r_pm_per_V": null, "largest_n3r_pm_per_V": null, "largest_n3r_over_the_permittivity_along_the_field_pm_per_V": null, "largest_electrons_part_pm_per_V": 0.36, "refractive_indices_for_light_polarised": {"across c": 1.527, "along c": 1.514}}, "ground_state": {"method": "r²SCAN+rVV10", "program": "dft", "energy_above_hull_meV_per_atom": 55, "magnetic_order": "none"}, "notes_on_the_results": {"notes": ["No r is given. A vibration at Γ is imaginary, at 52i cm⁻¹, so in r²SCAN+rVV10 the crystal would distort, unless zero-point motion or heat holds it. The ions' response is given only at a minimum. That vibration's kinetic energy is 100% F. Moving the atoms along the vibration at 52i cm⁻¹ would lower the space group to P-4.", "The remaining notes are on the crystal's structure and ground state.", "The crystal lies 55 meV per atom above another structure of this formula, one built by analogy with a form of MgCr₂F₁₂, in space group P-1."]}, "run_times": {"this_property": ["r²SCAN DFPT Raman tensors and χ⁽²⁾ with their ground state (15 atoms, 18 k-points, 48-point k-mesh for the density and further k-points of its own for the field's response): 44 s on 16 vCPUs (AMD EPYC).", "r²SCAN+rVV10 finite-difference Γ-point phonons with their ground state (15 atoms, 36 k-points): 36 s on 16 vCPUs (AMD EPYC).", "r²SCAN DFPT permittivity and Born charges with their ground state (15 atoms, 36 k-points, further k-points of its own for the field's response): 30 s on 4 vCPUs (AMD EPYC).", "Together these used 23 vCPU-minutes."]}}